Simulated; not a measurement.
{"formula": "Mg2VRh3", "space_group": "Cmmm", "property": "electric field gradients and quadrupole couplings", "method": {"name": "r²SCAN", "program": "dft", "known_error": "In our tests on 74 crystals, 83 quadrupole couplings of various elements lay typically 10% from the measured ones, and within 25% four times in five, though small ones can be far off."}, "notes": ["The gradients are for atoms at rest. Vzz is the tensor's principal value of largest size. A coupling is the size of eQVzz/h, for the isotope's tabulated quadrupole moment Q (Stone, IAEA, INDC(NDS)-0833, 2021). A site's number counts its element's sites in the structure's order."], "caution": "Some of these results are doubtful; see the notes after them.", "values": {"sites": {"Mg1": {"Vzz_1e21_V_per_m2": 0.44, "asymmetry": 0.61, "isotope": "25Mg", "quadrupole_coupling_size_MHz": 2.13, "highest_NQR_line_MHz": 0.602}, "Mg2": {"Vzz_1e21_V_per_m2": -0.16, "asymmetry": 0.7, "isotope": "25Mg", "quadrupole_coupling_size_MHz": 0.777, "highest_NQR_line_MHz": 0.216}, "Mg3": {"Vzz_1e21_V_per_m2": 0.21, "asymmetry": 0.62, "isotope": "25Mg", "quadrupole_coupling_size_MHz": 1.03, "highest_NQR_line_MHz": 0.289}, "V": {"Vzz_1e21_V_per_m2": 0.93, "asymmetry": 0.18, "Vzz_axis": "along c", "isotope": "51V", "quadrupole_coupling_size_MHz": 1.16, "highest_NQR_line_MHz": 0.249}, "Rh1": {"Vzz_1e21_V_per_m2": 5.47, "asymmetry": 0.12}, "Rh2": {"Vzz_1e21_V_per_m2": -2.5, "asymmetry": 0.95}}}, "structure": {"cell": {"a": 4.309, "b": 12.917, "c": 6.162}, "sites": [["Mg", "2a", 0, 0, 0], ["Mg", "2d", 0, 0, 0.5], ["Mg", "4i", 0, 0.3332, 0], ["V", "4j", 0, 0.3387, 0.5], ["Rh", "4l", 0, 0.5, 0.2605], ["Rh", "8n", 0, 0.1719, 0.2706]], "relaxed_in": "r²SCAN", "starting_structure": "a guess, made by putting other elements into another crystal's structure, and relaxing or resizing it with learned potentials"}, "ground_state": {"method": "r²SCAN", "program": "dft", "energy_above_hull_meV_per_atom": 0, "magnetic_order": "none"}, "notes_on_the_results": {"notes": ["By Löwdin's projections, V's d orbitals hold 3.76 electrons, and dxy + dx²−y² − (dxz + dyz)/2 − dz² is +0.10, with z along the axis of Vzz. These counts move charge from anions to cations, so they compare only between sites with like neighbours, and to about 0.03 electron. A positive imbalance makes Vzz more positive, but uneven p orbitals, which aren't counted, often outweigh it.", "At Mg1, Mg2, Mg3, Rh1 and Rh2, a coarser mesh of k-points may change the gradient by up to a quarter, or by 0.04 × 10²¹ V/m² where it is small.", "Where the asymmetry is near 1, Vzz's sign and axis say little.", "The remaining notes are on the crystal's structure and ground state.", "Learned potentials relaxed some other structures of this formula and put them higher, and DFT didn't calculate them, so one may still be lower."]}, "run_times": {"this_property": ["r²SCAN single point with electric field gradients, 2 runs (12 atoms): 10 s (1,050 k-points) and 10 s (540 k-points) on 16 vCPUs (AMD EPYC).", "r²SCAN single point (12 atoms, 540 k-points): 17 s on 16 vCPUs (AMD EPYC).", "Together these used 9.9 vCPU-minutes."]}}